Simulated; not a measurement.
{"material": "amorphous Tm₀.₇Al₀.₃O₀.₉₁N₀.₃₉ on SiGe₃", "family": "amorphous insulators on silicon, germanium and other cubic channels", "design": {"channel": "SiGe3", "host": "Tm", "guest": "Al", "share": 0.3, "nitrogen": 0.3}, "what": "one periodic stack of amorphous Tm₀.₇Al₀.₃O₀.₉₁N₀.₃₉ and SiGe₃(001), with two interfaces", "formula": "Al17Tm39Ge64N26O61Si24", "method": "A stack is periodic, with two abrupt interfaces on SiGe₃(001), and has no native oxide, interlayer, hydrogen or fixed charge. The insulator has just enough extra anions to take the electrons of the faces' cut bonds. The channel is an unstrained, ordered cell of eight atoms, and not a random alloy. The insulator was melted and quenched between the faces by the learned potential PET-MAD, with every mass set to 25 u, under restraints that keep the channel whole, its back bonds free of anions, the anions apart and the film unpolarised. Then r²SCAN relaxed it for up to about eight steps at one k-point, with the channel's inner planes held, and lined up the two sides by the potentials at their atoms. The insulator's edges are medians over 6 cells of the glass alone, which PET-MAD quenched and r²SCAN relaxed. They are from PBE0 with 1/ε∞ of exact exchange, in one snapshot of PET-MAD's zero-point and 300 K vibrations. The channel's edges are HSE06's at r²SCAN's lattice, with the valence edge raised as spin–orbit coupling raises r²SCAN's. The code is our DFT code, but for the channel's lattice and spin–orbit shift and the glass's ε∞, which are VASP's.", "check_against_measurements": {"summary": "This method failed its check, against internal photoemission from one group on 12 channels and photoemission from seven groups on silicon. Between channels, a change in the insulator's conduction edge over the channel's valence edge was 0.68 eV off (root mean square), where 0.5 was allowed and predicting no change gives 0.70. A change of insulator was 0.69 eV off for electrons, against 0.64, and 0.87 for holes, against 0.92. Without silica, both were about twice as far off as predicting no change. Against internal photoemission, the conduction edges of insulators other than silica lay 0.5 eV too low on silicon, on average, and 0.5 eV too high on germanium. Barriers for holes were 0.7 eV too high on average, and Al₂O₃'s and HfO₂'s on silicon 0.9 to 2.3 eV too high. Nine of the alloy channels weren't compared, SiGe among them. The channel's gap, which the barrier for electrons subtracts, is unchecked, as are the density, the permittivity and the bonds.", "properties": {}}, "known_limit": "Where our DFT code holds a lanthanide's 4f shell in the core, it uses pslibrary's PAW files with an added f projector. That projector was set by agreement with VASP, so a repeat in VASP isn't wholly independent.", "caveats": ["The potential feels no long-range field, and it sets where the ions near the interface end up, and so the interface's dipole. Melting eight pairs again in r²SCAN moved their mean barriers by up to 0.7 eV, and the standard errors leave that out.", "A stack has a gap if r²SCAN gives it over 0.3 eV at its one k-point. The others are averaged in, and the mean is unsound if they are the majority.", "The learned potential treated Tm as Lu. DFT has Tm with its 4f shell in the core, so the edges leave out any 4f levels.", "By our own rule, a cell is partly crystallised if its cations' strongest Bragg peak is over half a perfect crystal's. Glassy ones have 0.15 to 0.4 of it, and some lie between.", "The hybrid's gaps of these glasses can miss those of real films by about 2 eV either way. Silica's is 9.9 eV against a measured 8.9 (Afanas'ev and Stesmans, 2000)."], "this_stack": {"electron_barrier_ev": 2.415, "hole_barrier_ev": 0.97, "r2scan_gap_at_one_k_point_ev": 0.047}, "mean_of_all_stacks": {"electron_barrier_ev": 2.014, "hole_barrier_ev": 1.37, "percent_with_a_gap": 50.0}, "partly_crystallised": false, "strongest_bragg_peak_of_the_cations": 0.311, "mean_atom_of_the_channel_faces": {"bonds_to_insulator_anions": 1.75, "bonds_to_insulator_cations": 0.062, "bonds_along_the_face": 0.0, "share_with_under_four_bonds": 0.25}, "largest_force_left_ev_angstrom": 0.255, "quench_ps": 13.8, "structure_from_learned_potential": {"lattice_angstrom": [[11.229, 0.0, 0.0], [0.0, 11.229, 0.0], [0.0, 0.0, 31.392]], "sites_fractional": [["Ge", 0.9263, 0.9357, 0.4452], ["Ge", 0.2688, 0.2924, 0.4451], ["Ge", 0.0091, 0.5148, 0.4396], ["Ge", 0.2079, 0.7303, 0.4575], ["Ge", 0.5064, 0.0306, 0.4518], ["Ge", 0.732, 0.2272, 0.4422], ["Ge", 0.5453, 0.5221, 0.44], ["Ge", 0.7357, 0.7481, 0.44], ["Ge", 0.3665, 0.1319, 0.403], ["Ge", 0.3625, 0.6223, 0.4087], ["Ge", 0.8676, 0.1079, 0.3985], ["Ge", 0.8665, 0.6252, 0.3962], ["Si", 0.1277, 0.3791, 0.3969], ["Si", 0.1183, 0.8762, 0.4074], ["Si", 0.6322, 0.3718, 0.3951], ["Si", 0.6077, 0.8826, 0.4023], ["Si", 0.2445, 0.9974, 0.3608], ["Si", 0.252, 0.5022, 0.3574], ["Si", 0.7385, 0.9913, 0.3563], ["Si", 0.7495, 0.4966, 0.354], ["Ge", 0.9975, 0.246, 0.3583], ["Ge", 0.0043, 0.7534, 0.3582], ["Ge", 0.4968, 0.2478, 0.3569], ["Ge", 0.4908, 0.7467, 0.3602], ["Ge", 0.1264, 0.1236, 0.313], ["Ge", 0.3736, 0.3764, 0.313], ["Ge", 0.1264, 0.6236, 0.313], ["Ge", 0.3736, 0.8764, 0.313], ["Ge", 0.6264, 0.1236, 0.313], ["Ge", 0.8736, 0.3764, 0.313], ["Ge", 0.6264, 0.6236, 0.313], ["Ge", 0.8736, 0.8764, 0.313], ["Ge", 0.0014, 0.9986, 0.2673], ["Ge", 0.2486, 0.2514, 0.2673], ["Ge", 0.0014, 0.4986, 0.2673], ["Ge", 0.2486, 0.7514, 0.2673], ["Ge", 0.5014, 0.9986, 0.2673], ["Ge", 0.7486, 0.2514, 0.2673], ["Ge", 0.5014, 0.4986, 0.2673], ["Ge", 0.7486, 0.7514, 0.2673], ["Ge", 0.3736, 0.1236, 0.2226], ["Ge", 0.3736, 0.6236, 0.2226], ["Ge", 0.8736, 0.1236, 0.2226], ["Ge", 0.8736, 0.6236, 0.2226], ["Si", 0.1264, 0.3764, 0.2226], ["Si", 0.1264, 0.8764, 0.2226], ["Si", 0.6264, 0.3764, 0.2226], ["Si", 0.6264, 0.8764, 0.2226], ["Si", 0.2486, 0.9986, 0.1789], ["Si", 0.2486, 0.4986, 0.1789], ["Si", 0.7486, 0.9986, 0.1789], ["Si", 0.7486, 0.4986, 0.1789], ["Ge", 0.0014, 0.2514, 0.1789], ["Ge", 0.0014, 0.7514, 0.1789], ["Ge", 0.5014, 0.2514, 0.1789], ["Ge", 0.5014, 0.7514, 0.1789], ["Ge", 0.1264, 0.1236, 0.1341], ["Ge", 0.3736, 0.3764, 0.1341], ["Ge", 0.1264, 0.6236, 0.1341], ["Ge", 0.3736, 0.8764, 0.1341], ["Ge", 0.6264, 0.1236, 0.1341], ["Ge", 0.8736, 0.3764, 0.1341], ["Ge", 0.6264, 0.6236, 0.1341], ["Ge", 0.8736, 0.8764, 0.1341], ["Ge", 0.0003, 0.0004, 0.0903], ["Ge", 0.2554, 0.2466, 0.0864], ["Ge", 0.0035, 0.4966, 0.0855], ["Ge", 0.2517, 0.7501, 0.0853], ["Ge", 0.4984, 0.0028, 0.0837], ["Ge", 0.7457, 0.2565, 0.0859], ["Ge", 0.502, 0.5018, 0.0851], ["Ge", 0.7532, 0.751, 0.0898], ["Ge", 0.3787, 0.1363, 0.0326], ["Ge", 0.37, 0.6198, 0.0363], ["Ge", 0.8815, 0.1291, 0.0459], ["Ge", 0.8784, 0.6325, 0.0429], ["Si", 0.1273, 0.3631, 0.0415], ["Si", 0.1264, 0.886, 0.0451], ["Si", 0.6419, 0.397, 0.0382], ["Si", 0.639, 0.8773, 0.0447], ["Si", 0.2157, 0.0204, 0.9962], ["Si", 0.2555, 0.4673, 0.9934], ["Si", 0.7752, 0.9945, 0.0009], ["Si", 0.7629, 0.5379, 0.9886], ["Ge", 0.0042, 0.2383, 0.9934], ["Ge", 0.9935, 0.7746, 0.9983], ["Ge", 0.5041, 0.3014, 0.9874], ["Ge", 0.5444, 0.7251, 0.0005], ["O", 0.0305, 0.1135, 0.742], ["N", 0.2691, 0.762, 0.5101], ["O", 0.3984, 0.5049, 0.5483], ["N", 0.5706, 0.7913, 0.7168], ["O", 0.1129, 0.6007, 0.5573], ["Tm", 0.5862, 0.5001, 0.9077], ["N", 0.7983, 0.3537, 0.7648], ["O", 0.846, 0.8794, 0.7125], ["O", 0.232, 0.1543, 0.7915], ["O", 0.1005, 0.9898, 0.8821], ["N", 0.5737, 0.3094, 0.9352], ["Tm", 0.7747, 0.0973, 0.5217], ["Tm", 0.227, 0.9788, 0.6376], ["N", 0.5444, 0.1073, 0.7123], ["O", 0.873, 0.618, 0.8091], ["Tm", 0.4404, 0.937, 0.7118], ["O", 0.8158, 0.1187, 0.7986], ["Tm", 0.4233, 0.2268, 0.8843], ["Tm", 0.6848, 0.2221, 0.6812], ["Tm", 0.7578, 0.4701, 0.5073], ["N", 0.7435, 0.0695, 0.9554], ["N", 0.3516, 0.1184, 0.6087], ["N", 0.8096, 0.2712, 0.4903], ["N", 0.5023, 0.2998, 0.8212], ["Tm", 0.1043, 0.1698, 0.8539], ["Tm", 0.6626, 0.683, 0.8041], ["Tm", 0.8489, 0.5457, 0.8709], ["Al", 0.9426, 0.1928, 0.6158], ["N", 0.9603, 0.4571, 0.4913], ["O", 0.3701, 0.3546, 0.7345], ["O", 0.0181, 0.2918, 0.8013], ["O", 0.4591, 0.2538, 0.5448], ["Tm", 0.789, 0.2652, 0.9245], ["Al", 0.7293, 0.9957, 0.6098], ["O", 0.7422, 0.3925, 0.8728], ["O", 0.3926, 0.0802, 0.8471], ["O", 0.0321, 0.5174, 0.8859], ["Tm", 0.6964, 0.2742, 0.8214], ["O", 0.6767, 0.8634, 0.6309], ["Tm", 0.0167, 0.2829, 0.5121], ["Tm", 0.9526, 0.0103, 0.9255], ["Al", 0.3833, 0.6834, 0.8652], ["N", 0.5862, 0.5431, 0.7593], ["O", 0.5907, 0.0263, 0.8003], ["O", 0.2341, 0.4709, 0.8047], ["O", 0.8195, 0.1328, 0.7172], ["O", 0.3317, 0.8415, 0.6667], ["O", 0.5468, 0.2697, 0.6322], ["O", 0.7996, 0.1226, 0.6324], ["Tm", 0.1807, 0.317, 0.7656], ["O", 0.5744, 0.6523, 0.5839], ["Tm", 0.9601, 0.0175, 0.6901], ["Al", 0.5282, 0.94, 0.5467], ["Tm", 0.6136, 0.4809, 0.6258], ["N", 0.3234, 0.6184, 0.7281], ["O", 0.937, 0.175, 0.8926], ["Al", 0.1094, 0.3973, 0.667], ["N", 0.4078, 0.8489, 0.5705], ["O", 0.0408, 0.0703, 0.6272], ["Al", 0.495, 0.6439, 0.7223], ["O", 0.1053, 0.8394, 0.787], ["Tm", 0.735, 0.746, 0.6849], ["Tm", 0.7058, 0.9986, 0.7476], ["Tm", 0.4602, 0.9129, 0.8338], ["O", 0.5276, 0.8307, 0.9572], ["O", 0.9334, 0.1713, 0.5602], ["Tm", 0.9352, 0.7662, 0.7656], ["Tm", 0.4496, 0.7343, 0.6296], ["Al", 0.0217, 0.5607, 0.9407], ["O", 0.8285, 0.9386, 0.5713], ["O", 0.0764, 0.5506, 0.6539], ["O", 0.279, 0.0717, 0.6976], ["O", 0.6492, 0.4204, 0.5598], ["O", 0.2811, 0.6578, 0.6113], ["Tm", 0.8846, 0.5065, 0.6618], ["Tm", 0.1747, 0.6999, 0.6833], ["Tm", 0.7588, 0.988, 0.8429], ["Tm", 0.1794, 0.9945, 0.7553], ["N", 0.8324, 0.5972, 0.7215], ["O", 0.0585, 0.384, 0.7196], ["Al", 0.9042, 0.2092, 0.7633], ["N", 0.8612, 0.4975, 0.9492], ["O", 0.8736, 0.8896, 0.9822], ["Tm", 0.213, 0.4734, 0.8757], ["Al", 0.0027, 0.5975, 0.5188], ["O", 0.8507, 0.8887, 0.8898], ["Al", 0.4976, 0.1737, 0.5916], ["O", 0.2232, 0.6687, 0.8564], ["O", 0.7639, 0.8487, 0.7937], ["O", 0.9845, 0.3279, 0.6386], ["N", 0.6454, 0.6233, 0.9682], ["N", 0.3666, 0.8287, 0.8892], ["Tm", 0.2421, 0.4746, 0.5889], ["Al", 0.507, 0.3985, 0.5354], ["Tm", 0.9501, 0.4829, 0.7671], ["O", 0.1924, 0.0148, 0.5362], ["Tm", 0.4763, 0.6916, 0.5294], ["O", 0.9352, 0.0072, 0.4962], ["Tm", 0.7439, 0.7451, 0.5742], ["O", 0.0718, 0.6382, 0.7447], ["O", 0.856, 0.6358, 0.5342], ["Al", 0.6196, 0.061, 0.9176], ["N", 0.6808, 0.6475, 0.8734], ["N", 0.4851, 0.5638, 0.668], ["N", 0.649, 0.6274, 0.4678], ["O", 0.7744, 0.6247, 0.6292], ["O", 0.6267, 0.8314, 0.5276], ["O", 0.5549, 0.4181, 0.4829], ["Tm", 0.7048, 0.7886, 0.9188], ["Al", 0.3564, 0.4799, 0.6934], ["Tm", 0.2785, 0.1826, 0.544], ["O", 0.1593, 0.3225, 0.5575], ["O", 0.2691, 0.9347, 0.9584], ["O", 0.1232, 0.8456, 0.5921], ["O", 0.238, 0.2843, 0.879], ["N", 0.6478, 0.1011, 0.4651], ["N", 0.2689, 0.3857, 0.6545], ["O", 0.3664, 0.3904, 0.974], ["Al", 0.7153, 0.4695, 0.7322], ["O", 0.1016, 0.0968, 0.9763], ["Al", 0.4132, 0.919, 0.9337], ["O", 0.104, 0.8868, 0.6928], ["Tm", 0.1731, 0.823, 0.8994], ["N", 0.72, 0.4077, 0.6765], ["Tm", 0.4348, 0.1451, 0.7845], ["Al", 0.2021, 0.728, 0.5688], ["Tm", 0.2156, 0.6737, 0.7856], ["Tm", 0.0184, 0.9794, 0.5618], ["O", 0.1716, 0.5043, 0.9528], ["O", 0.1689, 0.2129, 0.4799], ["Tm", 0.4351, 0.4585, 0.7916], ["O", 0.6839, 0.1519, 0.8771], ["N", 0.4338, 0.9979, 0.5016], ["O", 0.4678, 0.0677, 0.9299], ["O", 0.6129, 0.9258, 0.884], ["Al", 0.3105, 0.9141, 0.527], ["O", 0.6128, 0.061, 0.5745], ["N", 0.0728, 0.6478, 0.4658], ["O", 0.4578, 0.7095, 0.8159], ["N", 0.0439, 0.726, 0.9464], ["O", 0.3631, 0.9427, 0.7719], ["Tm", 0.3809, 0.2156, 0.672], ["O", 0.414, 0.5314, 0.8787]]}, "structure_after_r2scan": {"lattice_angstrom": [[11.229, 0.0, 0.0], [0.0, 11.229, 0.0], [0.0, 0.0, 31.392]], "sites_fractional": [["Ge", 0.9301, 0.9332, 0.4499], ["Ge", 0.2299, 0.2412, 0.4321], ["Ge", 0.0102, 0.5155, 0.4438], ["Ge", 0.2104, 0.7302, 0.4613], ["Ge", 0.5132, 0.0245, 0.4572], ["Ge", 0.7336, 0.2259, 0.4488], ["Ge", 0.5513, 0.5198, 0.4428], ["Ge", 0.7316, 0.7434, 0.4442], ["Ge", 0.3836, 0.118, 0.4024], ["Ge", 0.3661, 0.6235, 0.4103], ["Ge", 0.8703, 0.1076, 0.4025], ["Ge", 0.8663, 0.6239, 0.3998], ["Si", 0.1194, 0.3875, 0.3963], ["Si", 0.1197, 0.8763, 0.4093], ["Si", 0.6403, 0.3707, 0.3973], ["Si", 0.6104, 0.881, 0.4053], ["Si", 0.2434, 0.9945, 0.3607], ["Si", 0.2549, 0.5043, 0.358], ["Si", 0.7408, 0.9939, 0.3584], ["Si", 0.7515, 0.4987, 0.3551], ["Ge", 0.9942, 0.2428, 0.3585], ["Ge", 0.0036, 0.753, 0.3597], ["Ge", 0.5016, 0.2525, 0.3575], ["Ge", 0.4947, 0.7483, 0.3614], ["Ge", 0.1264, 0.1236, 0.313], ["Ge", 0.3736, 0.3764, 0.313], ["Ge", 0.1264, 0.6236, 0.313], ["Ge", 0.3736, 0.8764, 0.313], ["Ge", 0.6264, 0.1236, 0.313], ["Ge", 0.8736, 0.3764, 0.313], ["Ge", 0.6264, 0.6236, 0.313], ["Ge", 0.8736, 0.8764, 0.313], ["Ge", 0.0014, 0.9986, 0.2673], ["Ge", 0.2486, 0.2514, 0.2673], ["Ge", 0.0014, 0.4986, 0.2673], ["Ge", 0.2486, 0.7514, 0.2673], ["Ge", 0.5014, 0.9986, 0.2673], ["Ge", 0.7486, 0.2514, 0.2673], ["Ge", 0.5014, 0.4986, 0.2673], ["Ge", 0.7486, 0.7514, 0.2673], ["Ge", 0.3736, 0.1236, 0.2226], ["Ge", 0.3736, 0.6236, 0.2226], ["Ge", 0.8736, 0.1236, 0.2226], ["Ge", 0.8736, 0.6236, 0.2226], ["Si", 0.1264, 0.3764, 0.2226], ["Si", 0.1264, 0.8764, 0.2226], ["Si", 0.6264, 0.3764, 0.2226], ["Si", 0.6264, 0.8764, 0.2226], ["Si", 0.2486, 0.9986, 0.1789], ["Si", 0.2486, 0.4986, 0.1789], ["Si", 0.7486, 0.9986, 0.1789], ["Si", 0.7486, 0.4986, 0.1789], ["Ge", 0.0014, 0.2514, 0.1789], ["Ge", 0.0014, 0.7514, 0.1789], ["Ge", 0.5014, 0.2514, 0.1789], ["Ge", 0.5014, 0.7514, 0.1789], ["Ge", 0.1264, 0.1236, 0.1341], ["Ge", 0.3736, 0.3764, 0.1341], ["Ge", 0.1264, 0.6236, 0.1341], ["Ge", 0.3736, 0.8764, 0.1341], ["Ge", 0.6264, 0.1236, 0.1341], ["Ge", 0.8736, 0.3764, 0.1341], ["Ge", 0.6264, 0.6236, 0.1341], ["Ge", 0.8736, 0.8764, 0.1341], ["Ge", 0.0047, 0.9964, 0.0904], ["Ge", 0.2589, 0.2408, 0.0884], ["Ge", 0.9984, 0.4992, 0.0884], ["Ge", 0.2513, 0.7489, 0.0868], ["Ge", 0.4979, 0.0006, 0.0857], ["Ge", 0.7424, 0.2596, 0.0882], ["Ge", 0.5002, 0.5024, 0.0864], ["Ge", 0.7506, 0.7514, 0.0908], ["Ge", 0.3823, 0.1313, 0.0353], ["Ge", 0.3705, 0.6216, 0.0376], ["Ge", 0.8627, 0.1174, 0.049], ["Ge", 0.8734, 0.63, 0.0453], ["Si", 0.1319, 0.3722, 0.0487], ["Si", 0.1215, 0.8727, 0.045], ["Si", 0.6361, 0.3935, 0.0405], ["Si", 0.6284, 0.8695, 0.0459], ["Si", 0.2246, 0.0114, 0.0037], ["Si", 0.256, 0.4686, 0.9998], ["Si", 0.7615, 0.9816, 0.0036], ["Si", 0.7561, 0.5274, 0.9945], ["Ge", 0.0237, 0.2177, 0.0112], ["Ge", 0.9845, 0.762, 0.9971], ["Ge", 0.498, 0.2974, 0.9915], ["Ge", 0.5402, 0.7206, 0.9986], ["O", 0.0343, 0.1186, 0.7495], ["N", 0.27, 0.7643, 0.5143], ["O", 0.4068, 0.4987, 0.5461], ["N", 0.5787, 0.7994, 0.7259], ["O", 0.1171, 0.5916, 0.5609], ["Tm", 0.5818, 0.5006, 0.9084], ["N", 0.807, 0.3514, 0.7698], ["O", 0.8424, 0.8742, 0.7093], ["O", 0.2637, 0.1591, 0.7845], ["O", 0.0793, 0.0213, 0.8856], ["N", 0.561, 0.3133, 0.9394], ["Tm", 0.7786, 0.0885, 0.5268], ["Tm", 0.2467, 0.9772, 0.6312], ["N", 0.539, 0.1035, 0.7153], ["O", 0.8895, 0.616, 0.8151], ["Tm", 0.4289, 0.9323, 0.7137], ["O", 0.8724, 0.1479, 0.8236], ["Tm", 0.415, 0.2201, 0.8864], ["Tm", 0.6952, 0.2193, 0.6901], ["Tm", 0.7659, 0.4673, 0.5083], ["N", 0.7298, 0.0617, 0.9604], ["N", 0.3681, 0.1224, 0.6116], ["N", 0.8141, 0.2655, 0.4966], ["N", 0.507, 0.3128, 0.829], ["Tm", 0.0562, 0.2043, 0.8659], ["Tm", 0.7057, 0.6776, 0.8037], ["Tm", 0.8577, 0.5402, 0.876], ["Al", 0.9549, 0.1856, 0.6215], ["N", 0.9698, 0.4505, 0.4952], ["O", 0.3889, 0.3584, 0.7382], ["O", 0.0316, 0.3142, 0.8055], ["O", 0.476, 0.2538, 0.5491], ["Tm", 0.7666, 0.2698, 0.9331], ["Al", 0.7341, 0.9899, 0.6167], ["O", 0.7422, 0.3924, 0.8794], ["O", 0.4118, 0.0794, 0.8451], ["O", 0.0305, 0.4781, 0.8947], ["Tm", 0.7025, 0.2761, 0.8279], ["O", 0.669, 0.8572, 0.6338], ["Tm", 0.0208, 0.2732, 0.5161], ["Tm", 0.9477, 0.0135, 0.9345], ["Al", 0.3657, 0.6871, 0.8726], ["N", 0.6023, 0.5484, 0.7629], ["O", 0.6161, 0.0377, 0.8024], ["O", 0.2497, 0.4765, 0.8101], ["O", 0.8145, 0.1174, 0.7324], ["O", 0.3217, 0.8306, 0.6687], ["O", 0.5618, 0.2718, 0.638], ["O", 0.8132, 0.1108, 0.6431], ["Tm", 0.1974, 0.324, 0.7705], ["O", 0.5774, 0.6495, 0.586], ["Tm", 0.9605, 0.0198, 0.6971], ["Al", 0.5303, 0.9453, 0.552], ["Tm", 0.6248, 0.4756, 0.6286], ["N", 0.3372, 0.6165, 0.7304], ["O", 0.9412, 0.1999, 0.9208], ["Al", 0.1253, 0.3984, 0.6703], ["N", 0.4098, 0.8598, 0.5767], ["O", 0.0492, 0.0596, 0.6326], ["Al", 0.5072, 0.6484, 0.7278], ["O", 0.1151, 0.8437, 0.8065], ["Tm", 0.7334, 0.7346, 0.6868], ["Tm", 0.6917, 0.9697, 0.7453], ["Tm", 0.4667, 0.9089, 0.8329], ["O", 0.5158, 0.8159, 0.9533], ["O", 0.9365, 0.1655, 0.5664], ["Tm", 0.9583, 0.7769, 0.7616], ["Tm", 0.4573, 0.7366, 0.6319], ["Al", 0.0147, 0.5382, 0.9472], ["O", 0.8317, 0.9322, 0.5778], ["O", 0.0904, 0.5513, 0.6572], ["O", 0.2758, 0.0585, 0.696], ["O", 0.659, 0.4235, 0.5613], ["O", 0.3052, 0.6503, 0.6055], ["Tm", 0.898, 0.5056, 0.665], ["Tm", 0.18, 0.6974, 0.6904], ["Tm", 0.7737, 0.9922, 0.843], ["Tm", 0.1844, 0.999, 0.7622], ["N", 0.8446, 0.6009, 0.7259], ["O", 0.0763, 0.39, 0.7229], ["Al", 0.9152, 0.2119, 0.773], ["N", 0.858, 0.4697, 0.9595], ["O", 0.8699, 0.8876, 0.9878], ["Tm", 0.2166, 0.4716, 0.881], ["Al", 0.0078, 0.5919, 0.5223], ["O", 0.8555, 0.8963, 0.8944], ["Al", 0.5139, 0.1792, 0.5967], ["O", 0.2089, 0.6613, 0.8617], ["O", 0.7895, 0.8535, 0.7944], ["O", 1.0, 0.3219, 0.6431], ["N", 0.6482, 0.6183, 0.9712], ["N", 0.3452, 0.8443, 0.885], ["Tm", 0.2533, 0.4682, 0.5893], ["Al", 0.52, 0.3962, 0.5365], ["Tm", 0.9664, 0.4859, 0.7707], ["O", 0.2012, 0.0139, 0.5491], ["Tm", 0.476, 0.6882, 0.5326], ["O", 0.9445, 0.0024, 0.5015], ["Tm", 0.7457, 0.7414, 0.5763], ["O", 0.0899, 0.6415, 0.751], ["O", 0.8604, 0.6323, 0.5362], ["Al", 0.6173, 0.0507, 0.9178], ["N", 0.6881, 0.6452, 0.8746], ["N", 0.5067, 0.5704, 0.6734], ["N", 0.6432, 0.6275, 0.4742], ["O", 0.782, 0.6189, 0.631], ["O", 0.6262, 0.8365, 0.5314], ["O", 0.5612, 0.4072, 0.4831], ["Tm", 0.7096, 0.7865, 0.9194], ["Al", 0.375, 0.4791, 0.6966], ["Tm", 0.2976, 0.178, 0.5462], ["O", 0.1715, 0.3144, 0.5578], ["O", 0.2744, 0.9336, 0.9651], ["O", 0.1235, 0.8323, 0.5972], ["O", 0.2306, 0.2813, 0.8815], ["N", 0.6485, 0.102, 0.4713], ["N", 0.2847, 0.3887, 0.6575], ["O", 0.3557, 0.3774, 0.983], ["Al", 0.7286, 0.4696, 0.7361], ["O", 0.1097, 0.0972, 0.9868], ["Al", 0.401, 0.9155, 0.9327], ["O", 0.0843, 0.8722, 0.7156], ["Tm", 0.1431, 0.8418, 0.875], ["N", 0.734, 0.406, 0.6812], ["Tm", 0.455, 0.1603, 0.7851], ["Al", 0.203, 0.7202, 0.5711], ["Tm", 0.2395, 0.6738, 0.7918], ["Tm", 0.0203, 0.9707, 0.5681], ["O", 0.1679, 0.504, 0.9611], ["O", 0.177, 0.1999, 0.4815], ["Tm", 0.4466, 0.4712, 0.7955], ["O", 0.6896, 0.1506, 0.8826], ["N", 0.4322, 0.006, 0.5069], ["O", 0.4661, 0.0604, 0.9307], ["O", 0.6183, 0.9209, 0.8831], ["Al", 0.314, 0.9136, 0.5321], ["O", 0.6237, 0.0619, 0.5801], ["N", 0.0775, 0.6459, 0.4702], ["O", 0.429, 0.6843, 0.8204], ["N", 0.0076, 0.7051, 0.9446], ["O", 0.3595, 0.9212, 0.7745], ["Tm", 0.3861, 0.2097, 0.6764], ["O", 0.4013, 0.5481, 0.8959]]}, "definitions": "The barrier for holes is the channel's valence edge less the insulator's, and that for electrons is the insulator's conduction edge less the channel's. By our own rule, the glass's valence edge passes over one filled level for every 20 anions, which in oxides usually puts it 0.2 to 0.7 eV under the highest, and with nitrogen can put it further. Its conduction edge passes over up to as many empty levels that are spread over fewer than ten atoms.", "run_times": ["r²SCAN and HSE06 on the channel's crystal in our DFT code (8 atoms): 227 s on 16 vCPUs (AMD EPYC).", "melt, quench and vibrations of the glass with PET-MAD, 6 runs (106 atoms): 1,789 to 2,173 s each on 4 vCPUs (AMD EPYC).", "r²SCAN relaxation of the glass in our DFT code, 6 runs (106 atoms): 152 to 330 s each on 16 vCPUs (AMD EPYC, Intel Xeon).", "levels of the glass in our DFT code, once with HSE06 and twice with dielectric-dependent PBE0, 6 runs (106 atoms): 190 to 588 s each on 16 vCPUs (AMD EPYC, Intel Xeon).", "melt and quench of the insulator on the channel with PET-MAD, 10 runs (231 atoms): 570 to 1,096 s each on 16 vCPUs (AMD EPYC, Intel Xeon).", "r²SCAN relaxation of the stack in our DFT code, 10 runs (231 atoms): 243 to 454 s each on 16 vCPUs (AMD EPYC)."]}